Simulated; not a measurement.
{"formula": "CaAgZnF6", "space_group": "P4_2nm", "property": "vacancy", "of": {"defect": "F vacancy", "charge": 0}, "method": {"name": "r²SCAN supercell, relaxed in a fixed cell", "program": "dft", "known_error": "In 25 pure metals the vacancy's energy was 0.3 eV from the measured one on average and up to 1.1 eV off, and five vacancies other than O's in compounds with a gap were 0.2 to 1.1 eV too low; no alloy or metallic compound was checked, and of magnetic compounds only two oxides, whose O vacancies were 0.3 and 0.9 eV too high."}, "notes": ["Only the neutral defect was calculated, though in a crystal with a gap a charged one may cost less.", "An element's sites are numbered in the order in which the structure lists them.", "The remaining notes are on the crystal's structure and ground state.", "r²SCAN can choose the wrong magnetic order, or give one to a crystal that really has none."], "caution": "Some of these results are doubtful; see the notes after them.", "values": {"formation_energy_with_its_atom_put_in_its_element_eV": null, "element_as": null, "change_of_net_moment_muB": null}, "structure": {"cell": {"a": 4.909, "c": 10.37}, "sites": [["Ag", "2a", 0, 0, 0], ["Ca", "2a", 0, 0, 0.3291], ["Zn", "2a", 0, 0, 0.6667], ["F", "4c", 0.1862, 0.1862, 0.8161], ["F", "4c", 0.1974, 0.1974, 0.5089], ["F", "4c", 0.2163, 0.2163, 0.166]], "relaxed_in": "r²SCAN", "starting_structure": "a calculated one from the Alexandria database"}, "ground_state": {"method": "r²SCAN", "program": "dft", "energy_above_hull_meV_per_atom": 75, "magnetic_order": "antiferromagnetic"}, "notes_on_the_results": {"notes": ["Those differ slightly, which adds to the error of any difference between the runs, and can by itself fail a check.", "Its energy isn't settled. Of the 75 atoms over 5.0 Å away, it moves 1 by more than the 0.5 Å that is allowed. The largest such move is F's 0.71 Å, so the supercell may be too small for it, or the crystal unstable. The crystal itself has a lower form, into which the defect lets it relax. With the atom put back, the supercell of 108 atoms relaxes to 3 meV per atom under the crystal, or 0.31 eV in all. There F has moved furthest, by 0.49 Å, and to within 0.1 Å the space group is P1. In a supercell of 108 atoms that repeats every 11.0 Å, the calculation gave 2.15 eV for the vacancy on F3, against F₂ molecules. That is after 0.08 eV was taken off, by an estimate, for electrons or holes that crowd the bands. The vacancy is set against the supercell relaxed without it, which lies 0.31 eV under the undistorted crystal. A lone vacancy's energy in this crystal may be very different, so nothing here counts as a value. A learned potential (PET-OMat) finds the crystal itself ready to distort, as DFT does, so DFT started from the undistorted crystal. Other minima weren't looked for, and one may be lower.", "The remaining notes are on the crystal's structure and ground state.", "Without a U, the gap in r²SCAN of a compound with moments on an open d shell can be several times too narrow."]}, "run_times": {"this_property": ["The learned potential PET-OMat, relaxations of a supercell with a vacancy (107 atoms, 6 defect positions): 2.9 min on 16 vCPUs (AMD EPYC).", "r²SCAN relaxation in a fixed cell, 7 runs (8 k-points, spin-polarised): from 2.9 min to 9.0 min (both of those: 107 atoms, 10 steps) on 16 vCPUs, summing to 39 min.", "r²SCAN single point, 19 runs (spin-polarised): from 28 s (36 atoms, 24 k-points) to 18 min (107 atoms, 36 k-points) on 16 vCPUs, summing to 1.8 h.", "r²SCAN relaxation in a fixed cell, unconverged (107 atoms, 8 k-points, spin-polarised, 37 steps): 4.0 h on 16 vCPUs (Intel Xeon).", "r²SCAN relaxation in a fixed cell (107 atoms, 8 k-points, spin-polarised, 24 steps): 75 min on 16 vCPUs (AMD EPYC).", "Together these used 125 vCPU-hours.", "Its runs, timed or not, include those on the perfect crystal, but not any shared ones behind its element's energy."]}}